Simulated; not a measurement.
{"formula": "Ba2PtInO6", "space_group": "R-3m", "property": "phonon spectrum", "method": {"name": "harmonic phonons by finite displacements in r²SCAN", "program": "Our DFT code for the forces and phonopy 4.13 for the interpolation, with our own scripts for the force constants and sums", "known_error": "In our tests of r²SCAN, 11 of 136 crystals with a measured structure had an imaginary mode, and in 7 crystals whose lowest mode was at 20i to 73i cm⁻¹, VASP's lay within 9 cm⁻¹ of it."}, "notes": ["The force constants are from frozen waves at 4 distinct wavevectors, on a superlattice that is at least 11 Å across.", "The electrons are smeared by 0.15 eV, which weakens any anomaly that comes from the Fermi surface.", "The zone's boundary is listed only where a wave doubles the cell.", "The k-points can move a metal's low modes far: in our tests a denser mesh raised one by half in one metal, and made a large imaginary one real in another.", "The spectrum is that of this magnetic state, and weak moments that the real metal lacks could hide an instability.", "The dispersion's lines are in the reciprocal axes of the conventional cell, and run from Γ up to the wave that doubles the primitive cell. A point with * is interpolated, which is least sure for the lowest branches, and can make a real mode imaginary.", "A negative frequency is an imaginary one.", "Wavevectors q are in the reciprocal axes of the conventional cell.", "The values leave out spin–orbit coupling.", "The remaining notes are on the crystal's structure and ground state.", "Without a U, r²SCAN can turn an insulating oxide or halide with moments into a metal.", "The magnetic orders were compared without spin–orbit coupling, which is strong on Pt, and can change which is lowest.", "r²SCAN can give a metal moments that are too large, or that the real one lacks, and can choose the wrong order."], "caution": "Some of these results are doubtful; see the notes after them.", "structure": {"cell": {"a": 5.875, "c": 29.692}, "sites": [["Ba", "6c", 0, 0, 0.1313], ["Ba", "6c", 0, 0, 0.2854], ["Pt", "3a", 0, 0, 0], ["Pt", "3b", 0, 0, 0.5], ["In", "6c", 0, 0, 0.4074], ["O", "18h", 0.156, 0.844, 0.4587], ["O", "18h", 0.1573, 0.8427, 0.0384]], "relaxed_in": "r²SCAN", "starting_structure": "a calculated one from the Alexandria database"}, "values": {"has_imaginary_modes": true, "most_imaginary_frequency_cm-1": -126, "most_imaginary_at": "Γ", "highest_frequency_cm-1": 745, "optical_frequencies_at_gamma_cm-1": [-126, -126, -105, 54, 62, 69, 69, 72, 76, 76, 76, 101, 101, 101, 101, 105, 105, 131, 156, 158, 158, 184, 184, 195, 197, 197, 205, 222, 231, 231, 238, 268, 268, 270, 281, 281, 302, 333, 333, 342, 342, 369, 369, 421, 463, 493, 493, 537, 537, 571, 572, 596, 596, 632, 632, 740, 740], "frequencies_at_zone_boundary_cm-1": {"q = (0, 0, 3/2)": [-126, -126, -102, 27, 27, 44, 44, 54, 58, 59, 74, 89, 89, 99, 99, 101, 103, 103, 103, 103, 111, 124, 175, 175, 178, 178, 187, 187, 192, 210, 236, 238, 238, 241, 259, 259, 271, 286, 286, 295, 333, 333, 340, 340, 370, 370, 420, 463, 493, 493, 537, 537, 569, 574, 600, 600, 630, 630, 735, 745], "q = (1/2, 0, 1/2)": [-114, -64, 48, 51, 53, 53, 62, 64, 73, 74, 75, 78, 83, 92, 97, 98, 99, 108, 112, 115, 131, 154, 160, 172, 176, 181, 190, 200, 208, 224, 235, 239, 248, 249, 254, 262, 286, 290, 298, 320, 326, 338, 356, 366, 371, 386, 411, 453, 488, 515, 528, 535, 547, 558, 587, 627, 629, 631, 704, 728], "q = (0, 1/2, 1)": [-113, -65, 41, 42, 56, 56, 62, 63, 70, 73, 77, 79, 84, 87, 90, 94, 98, 100, 113, 124, 156, 157, 161, 167, 172, 179, 191, 198, 203, 231, 238, 241, 243, 246, 254, 257, 288, 293, 297, 318, 327, 333, 359, 368, 371, 386, 411, 452, 484, 513, 528, 537, 546, 557, 591, 624, 629, 633, 699, 733]}, "dispersion_cm-1": {"(ζ, 0, 0)": {"ζ = 0": [-126, -126, -105, 0, 0, 0, 54, 62, 69, 69, 72, 76, 76, 76, 101, 101, 101, 101, 105, 105, 131, 156, 158, 158, 184, 184, 195, 197, 197, 205, 222, 231, 231, 238, 268, 268, 270, 281, 281, 302, 333, 333, 342, 342, 369, 369, 421, 463, 493, 493, 537, 537, 571, 572, 596, 596, 632, 632, 740, 740], "ζ = 3/4*": [-120, -99, -67, 41, 46, 52, 55, 58, 65, 69, 79, 84, 84, 88, 91, 94, 101, 107, 109, 111, 125, 144, 164, 175, 178, 184, 188, 194, 199, 217, 233, 235, 245, 247, 258, 261, 274, 286, 296, 305, 330, 339, 347, 354, 368, 375, 417, 459, 490, 503, 528, 537, 561, 578, 583, 605, 629, 637, 723, 735], "ζ = 3/2": [-113, -65, 41, 42, 56, 56, 62, 63, 70, 73, 77, 79, 84, 87, 90, 94, 98, 100, 113, 124, 156, 157, 161, 167, 172, 179, 191, 198, 203, 231, 238, 241, 243, 246, 254, 257, 288, 293, 297, 318, 327, 333, 359, 368, 371, 386, 411, 452, 484, 513, 528, 537, 546, 557, 591, 624, 629, 633, 699, 733]}, "(ζ, ζ, 0)": {"ζ = 0": [-126, -126, -105, 0, 0, 0, 54, 62, 69, 69, 72, 76, 76, 76, 101, 101, 101, 101, 105, 105, 131, 156, 158, 158, 184, 184, 195, 197, 197, 205, 222, 231, 231, 238, 268, 268, 270, 281, 281, 302, 333, 333, 342, 342, 369, 369, 421, 463, 493, 493, 537, 537, 571, 572, 596, 596, 632, 632, 740, 740], "ζ = 1/3*": [-85, -85, 38, 53, 56, 56, 60, 64, 73, 76, 83, 83, 86, 89, 92, 95, 103, 111, 115, 116, 128, 162, 166, 166, 178, 181, 195, 199, 201, 230, 236, 242, 246, 251, 258, 265, 269, 295, 313, 313, 334, 335, 361, 361, 381, 381, 410, 451, 502, 503, 518, 526, 571, 571, 588, 589, 631, 637, 714, 719], "ζ = 1/2": [-113, -65, 41, 42, 56, 56, 62, 63, 70, 73, 77, 79, 84, 87, 90, 94, 98, 100, 113, 124, 156, 157, 161, 167, 172, 179, 191, 198, 203, 231, 238, 241, 243, 246, 254, 257, 288, 293, 297, 318, 327, 333, 359, 368, 371, 386, 411, 452, 484, 513, 528, 537, 546, 557, 591, 624, 629, 633, 699, 733]}, "(0, 0, ζ)": {"ζ = 0": [-126, -126, -105, 0, 0, 0, 54, 62, 69, 69, 72, 76, 76, 76, 101, 101, 101, 101, 105, 105, 131, 156, 158, 158, 184, 184, 195, 197, 197, 205, 222, 231, 231, 238, 268, 268, 270, 281, 281, 302, 333, 333, 342, 342, 369, 369, 421, 463, 493, 493, 537, 537, 571, 572, 596, 596, 632, 632, 740, 740], "ζ = 3/4*": [-126, -126, -103, 17, 17, 37, 55, 56, 56, 68, 71, 78, 85, 85, 100, 100, 102, 102, 104, 104, 127, 139, 164, 164, 184, 184, 192, 192, 194, 207, 232, 234, 234, 237, 263, 263, 270, 284, 284, 299, 333, 333, 341, 341, 369, 369, 421, 463, 493, 493, 537, 537, 570, 574, 598, 598, 631, 631, 737, 744], "ζ = 3/2": [-126, -126, -102, 27, 27, 44, 44, 54, 58, 59, 74, 89, 89, 99, 99, 101, 103, 103, 103, 103, 111, 124, 175, 175, 178, 178, 187, 187, 192, 210, 236, 238, 238, 241, 259, 259, 271, 286, 286, 295, 333, 333, 340, 340, 370, 370, 420, 463, 493, 493, 537, 537, 569, 574, 600, 600, 630, 630, 735, 745]}}, "density_of_states": {"bin_width_cm-1": 40, "percent_of_modes": [1, 13, 15, 3, 11, 6, 8, 5, 6, 4, 2, 2, 4, 4, 5, 5, 0, 1, 2], "percent_imaginary": 4.2}, "mean_frequency_cm-1": null, "zero_point_energy_meV_per_atom": null, "vibrational_entropy_J_per_K_mol_atoms": null, "isochoric_heat_capacity_J_per_K_mol_atoms": null}, "ground_state": {"method": "r²SCAN", "program": "our DFT code", "energy_above_hull_meV_per_atom": 35, "magnetic_order": "ferromagnetic"}, "notes_on_the_results": {"notes": ["The imaginary modes weren't calculated again with more k-points, although too few can make one where the bands are steep.", "There are imaginary modes at 4 of the 4 wavevectors that were calculated. The lowest calculated mode is 126i cm⁻¹ at Γ. It has 98% of its kinetic energy on O. O moves furthest. So in r²SCAN the crystal would distort at 0 K, but that functional can invent such a mode in a magnetic metal. In our test it gave a stable ferromagnet (hcp Co) a mode of about 250i cm⁻¹ in two codes, where PBEsol has a real one at 266 cm⁻¹.", "The sums over the modes don't count as values, since they need every mode to be real. With every imaginary mode, which is 4.2% of all, taken as a real one of the same size, the sums over the zone give a mean frequency of 269 cm⁻¹, a zero-point energy of 50.0 meV per atom, and at 298 K an entropy of 28.1 and a heat capacity of 20.9 J/(K·mol of atoms). The lowest gap in the spectrum runs from 386 to 410 cm⁻¹.", "It's calculated as a metal, without LO–TO splitting, so if the real crystal has a gap, the top of each band of modes may be too low.", "The forces are those of its calculated ferromagnetic order at 0 K.", "The remaining notes are on the crystal's structure and ground state.", "The Pt ions lie on a symmetry axis and, by a rough count from the net moment, may have their d level partly filled. Uniform strains that split it led to no clearly lower state, but no run started from a Jahn–Teller distortion that alternates from ion to ion. So r²SCAN could have missed a gap that needs such a distortion, or an order of the orbitals or charges.", "Spin–orbit coupling takes the ground state's density of states at the Fermi level from 0.48 to 0.33 per eV per atom.", "Spin–orbit coupling takes the ground state's largest spin moment from 0.39 to 0.26 μB."]}, "run_times": {"this_property": ["Our DFT code, r²SCAN single point, 67 runs (spin-polarised): from 12 s (20 atoms, 200 k-points) to 4.9 min (40 atoms, 100 k-points) on 16 vCPUs, summing to 2.7 h.", "phonopy, phonon spectrum and thermal properties from given force constants (20 atoms): 2 s on 4 vCPUs (AMD EPYC).", "phonopy, phonon density of states from given force constants (20 atoms): 2 s on 4 vCPUs (AMD EPYC).", "phonopy, phonon dispersion from given force constants (20 atoms): 1 s on 4 vCPUs (AMD EPYC).", "Together these used 43 vCPU-hours."]}}